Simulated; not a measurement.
{"formula": "LaIrSn", "space_group": "P-62m", "property": "optical response and colour of a metal", "method": {"name": "r²SCAN", "program": "dft", "known_error": "In our tests on 21 metals, its reflectance near 633 nm missed the measured one by 4 percentage points in the median, but by 19 to 28 in copper, TiN and AuAl₂, and in an earlier test by 38 in VN."}, "notes": ["The spectrum is that of independent particles, without local fields or spin–orbit coupling. The free electrons' damping isn't calculated, but taken as 0.1 eV. The transitions between bands are smeared by 0.1 eV, and their lifetimes, which would smooth peaks and dips, are left out.", "A reflectance is a flat surface's at normal incidence, and the colour is that of its mirror reflection in daylight. They and ε are means over polarisations. The film is free-standing and has that mean ε, and the sunlight is AM1.5G. The sphere is far smaller than the wavelength, and a value for a range is a mean over photon energy. The dip is the lowest clear local minimum from 390 to 750 nm, and its place is only rough.", "r²SCAN misplaces the f levels of La, so the transitions from or to them are unreliable.", "The lowest plasmon is taken as the first energy at which ε₁ rises through zero with an ε₂ under 2, or under 5 if that zero is sharp. The strongest peak of energy loss can lie far higher. Over 8 eV ε₁ often grazes zero, so the plasmon can be many eV wide, and another zero could have counted. Its energy hasn't been tested against measurement."], "structure": {"cell": {"a": 7.516, "c": 4.242}, "sites": [["La", "3f", 0.4167, 0, 0], ["Ir", "1a", 0, 0, 0], ["Ir", "2d", "1/3", "2/3", 0.5], ["Sn", "3g", 0.7544, 0, 0.5]], "relaxed_in": "r²SCAN", "starting_structure": "a calculated one from the Materials Project"}, "values": {"unscreened_plasma_energy_of_free_electrons_eV": 2.72, "least_unscreened_plasma_energy_over_polarisations_eV": 2.62, "polarisation_of_plasmon_and_onset": "along c", "lowest_plasmon_eV": 13.69, "interband_onset_eV": null, "reflectance_percent": {"450 nm": 51, "550 nm": 47, "633 nm": 49, "650 nm": 47}, "permittivity_at_633_nm": {"ε1": 10, "ε2": 19}, "dip_in_reflectance": {"wavelength_nm": 520, "reflectance_percent": 46}, "interband_ε2": {"0.5 eV": 56, "0.75 eV": 20, "1 eV": 21, "1.25 eV": 15, "1.5 eV": 18, "2 eV": 20, "3 eV": 17, "5 eV": 12}, "colour_CIELAB": {"L*": 75, "a*": 3, "b*": -3, "C*": 4}, "sunlight_absorbed_by_an_opaque_piece_percent": 50, "daylight_through_a_10_nm_film_percent": 24, "width_of_hyperbolic_range_eV": 0.0, "absorption_of_a_small_sphere_in_water_um2_per_um3": {"400 to 700 nm": 11, "700 to 1350 nm": 5.5}, "mean_interband_ε2_from_800_to_2500_nm": 22}, "ground_state": {"method": "r²SCAN", "program": "dft", "energy_above_hull_meV_per_atom": 0, "magnetic_order": "none"}, "notes_on_the_results": {"notes": ["The free electrons' plasma energy is 2.72 eV (2.6 across c and 2.9 along c). The plasmon is given for light polarised along c, where the crystal conducts best. That polarisation's ε₁ first rises through zero at 0.86 eV, but with an ε₂ of 11 that is too damped to count as a plasmon. The lowest zero that is sharp, or has little loss, is the plasmon at 13.69 eV.", "Up to 8 eV, the mean ε₂ of the transitions between bands has a local peak of 21 at 2.7 eV. For light polarised along c, the ε₂ of the transitions between bands is already over 1 at 0.3 eV, the lowest energy that is looked at, so no onset is given. A clear window, in which it stays under 1 just above the plasmon, is looked for only where the plasmon lies under 5 eV.", "At 633 nm, depending on the polarisation, it reflects 51% across c and 44% along c, a contrast of 7 points.", "The absorption of a small sphere of it in water has no strong, clear peak between 0.5 and 5 eV, but rises to 44 μm² per μm³ by 5 eV. The sphere's plasmon needs ε₁ near −3.5 and a small ε₂.", "From 4.67 eV to 4.93 eV, ε₁ is negative for one polarisation and positive for another, and that is the widest of several such stretches. But to count as hyperbolic it has to be larger in size than ε₂ in both, and no such range is 0.05 eV wide. Within that stretch it comes nearest at 4.80 eV, where ε is −2.3 + 11i across c and 0.64 + 12i along c."]}, "run_times": {"this_property": ["r²SCAN single point with independent-particle optics (9 atoms, 360 k-points, 174 bands, k·p interpolation between the k-points): 2.5 min on 4 vCPUs (AMD EPYC)."]}}